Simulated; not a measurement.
{"property": "adsorption energy", "adsorbate": "ZrCp(NMe2)3", "adsorbate_name": "(cyclopentadienyl)tris(dimethylamido)zirconium", "adsorbate_formula": "C11H23N3Zr", "surface": "bare monoclinic HfO₂(001)", "series": ["Adsorption of compounds of Zr on bare monoclinic HfO₂(001), changing the ligands", "Adsorption of ZrCp(NMe2)3 on monoclinic HfO₂(001), changing how the surface is ended"], "definition": "The energy of the slab with one adsorbate, less those of the relaxed clean slab and the free adsorbate, so that a negative one means binding. It has no zero-point, thermal or spin–orbit term.", "method": "Plane-wave PAW DFT, with a dipole correction and Gaussian smearing of 0.01 eV, extrapolated to none. r²SCAN+rVV10 relaxed the slabs at a cutoff of 570 eV with the Γ point. rev-vdW-DF2, RPBE-D3, HSE06-D3 and ωB97M-V are self-consistent single points on those structures, at 510 eV (570 for ωB97M-V). D3 is the dftd3 library's, with zero damping for RPBE and Becke–Johnson damping for HSE06. The free adsorbate is in a box, at Γ, relaxed from a conformer that the learned potential OrbMol chose. The DFT code's cutoffs are the middle of a smooth edge, and its single points have its search for lower electronic states. The slab's runs have no spin, and that with the adsorbate was tested for a magnetic state.", "slab": "The slab was cut from the bulk crystal, with 4 trilayers, of which the lowest is held. Its back is bare and relaxed. Its cell has 64 O and 32 Hf, and one adsorbate on one side, which is 0.95 per nm².", "search": "The learned potential PET-MAD with D3 and another learned potential proposed poses from 240 starts and 48 further moves. DFT took a few steps in 12 trials, and went on to relax 2. The search was for the whole molecule, and didn't look for its reactions, whose products may lie much lower. A further search with PET-MAD, from 80 more starts, let the molecule's ligands slip on its metal, and DFT's trials include its best whole poses. Starts were put in contact, so a barrier may lie between the gas and a structure here.", "known_errors": "Against 25 measured energies of small molecules on bare MgO, TiO₂ and ZnO, r²SCAN+rVV10 passed our check. It missed them by 0.12 eV on average (20% of their mean), always binding too strongly, and changes between like cases by 0.08 eV (23%). The other methods' errors in the energies were 9% in rev-vdW-DF2, 17% in RPBE-D3, 24% in HSE06-D3 and 19% in ωB97M-V. None of those adsorbates had Zr, so this case counts as unchecked. In 76 adsorptions of molecules on silicon and, less often, its oxide and nitride, mostly weak ones, the mean differences from our values corrected to CCSD(T) were 8% (0.05 eV) for r²SCAN+rVV10, 10% for rev-vdW-DF2, 12% for ωB97M-V, 15% for RPBE-D3 and 17% for HSE06-D3. In 70 random cases, two searches that were at least as thorough as this one differed by over 0.05 eV in five (by up to 1.2 eV, or about 50%), and in a sixth only one of them found a minimum with the molecule whole. So a lower structure is missed in a few per cent or more. In 25 cases, 1.3 to 2 times the area moved the energy by 0.02 eV on average (1%), and 0.19 at most. In 27 cases on nine crystalline faces, a slab half as thick again moved it by 0.01 eV on average (1%) and 0.08 at most, but on rutile TiO₂(110) the thickness moved it by up to 0.3 eV (12%).", "notes": ["The energies here count from a higher, metastable form."], "doubts": ["Some of these results are doubtful; see the notes after them."], "adsorption_energy_eV": {"r²SCAN+rVV10": -4.27, "rev-vdW-DF2": -3.45, "RPBE-D3": -3.2, "HSE06-D3": -4.45, "ωB97M-V": -4.63}, "agreement": "The 5 functionals agree on the sign. They span 1.43 eV, or 33% of r²SCAN+rVV10's value.", "in_r²SCAN+rVV10": {"geometry": {"about": "A bond here is a distance within 0.4 Å of the sum of two covalent radii, or 0.3 Å with H.", "binding": "2 of its N are each bonded to 1 Hf of the surface; its Zr is bonded to 2 O of the surface. Within the slab 1 Hf–O bond opened and 1 Hf–O bond formed.", "bonds_to_the_surface": {"adsorbate N (which had bonds to 2 C and 1 Zr) to surface Hf (which had bonds to 5 O)": {"ang": [2.17, 2.22], "bond_index_ICOBI": [0.6, 0.56]}, "adsorbate Zr (which had bonds to 5 C and 3 N) to surface O (which had bonds to 2 Hf)": {"ang": [2.23, 2.28], "bond_index_ICOBI": [0.43, 0.44]}}, "height_of_its_lowest_C_over_the_outermost_O_ang": 1.03, "its_most_changed_bonds_free_and_adsorbed_ang": {"Zr–N": [[2.073, 2.57], [2.061, 2.317], [2.061, 2.135]], "Zr–C": [[2.585, 2.652], [2.588, 2.651], [2.567, 2.593], [2.536, 2.546]], "C–N": [[1.445, 1.482], [1.444, 1.473], [1.442, 1.469], [1.446, 1.459]]}, "largest_move_in_the_slab_but_for_H_ang": {"O": 1.89}, "shortest_distance_to_its_periodic_images_ang": 2.14}, "parts_of_the_energy_eV": {"straining_the_slab": 1.8, "straining_the_adsorbate": 3.44, "between_its_periodic_images_without_the_slab": -0.01, "joining_the_two_in_those_shapes": -9.5}, "rVV10's_term_within_the_whole_eV": -1.19, "bader_charges_e": {"net_on_the_adsorbate's_atoms": 0.15, "at_its_closest_bonds_before_and_after": {"adsorbate N (which had bonds to 2 C and 1 Zr)": [-1.25, -1.27], "surface Hf (which had bonds to 5 O)": [2.65, 2.62], "adsorbate Zr (which had bonds to 5 C and 3 N)": [2.31, 2.4], "surface O (which had bonds to 2 Hf)": [-1.3, -1.35]}}, "dipole_of_the_free_adsorbate_debye": 0.41, "shift_of_the_vacuum_level_on_adsorption_eV": -0.82, "other_relaxed_structures": [{"binding": "2 of its N are each bonded to 1 Hf of the surface; its Zr is bonded to 2 O of the surface; 1 of its C is bonded to 1 Hf of the surface; 1 of its H is bonded to 1 Hf of the surface. Within the slab 1 Hf–O bond opened and 1 Hf–O bond formed.", "closest_bonds": ["adsorbate N (which had bonds to 2 C and 1 Zr) to surface Hf (which had bonds to 5 O), 2.24 Å", "adsorbate N (which had bonds to 2 C and 1 Zr) to surface Hf (which had bonds to 5 O), 2.24 Å"], "energy_from_the_same_zero_eV": -4.18}], "structure": {"about": "In Å, from the slab's nearest atom, with z along the outward normal.", "cell_ang": [[10.179, 0.0, 0.0], [0.0, 10.368, 0.0], [0.0, 0.0, 34.0]], "adsorbate": ["Zr 3.27 -0.04 2.63", "C 3.31 2.56 3.15", "C 4.16 1.98 4.10", "C 3.39 1.14 4.94", "C 2.05 1.20 4.49", "C 2.01 2.07 3.36", "H 3.60 3.27 2.39", "H 5.21 2.17 4.21", "H 3.76 0.57 5.77", "H 1.21 0.71 4.94", "H 1.14 2.35 2.79", "C 6.09 -1.51 3.08", "N 5.56 -0.33 2.39", "C 6.50 0.78 2.59", "H 7.16 -1.61 2.87", "H 5.95 -1.43 4.16", "H 5.61 -2.42 2.72", "H 6.11 1.71 2.19", "H 7.46 0.56 2.11", "H 6.72 0.93 3.66", "C 0.81 -2.06 1.72", "N 0.87 -0.60 1.90", "C -0.08 -0.34 3.01", "H 1.37 -2.59 2.50", "H -0.22 -2.43 1.79", "H 1.19 -2.37 0.75", "H -1.08 -0.73 2.76", "H 0.24 -0.85 3.92", "H -0.19 0.73 3.20", "C 3.42 -3.09 3.58", "N 3.05 -1.72 3.93", "C 2.59 -1.81 5.31", "H 2.57 -3.77 3.73", "H 4.22 -3.46 4.23", "H 3.75 -3.18 2.55", "H 1.79 -2.56 5.39", "H 3.40 -2.14 5.98", "H 2.20 -0.88 5.70"], "nearest_atoms_of_the_slab": ["Hf 0.00 0.00 0.00", "Hf 5.38 -0.45 0.19", "O 9.08 1.35 0.81", "O 3.92 1.08 0.82", "O 4.33 -4.41 0.76", "O 3.62 -1.50 0.92", "O 1.65 -4.02 -0.76", "O -0.94 -4.33 0.73", "O 7.16 -1.52 0.39", "O -0.41 -1.70 -1.15", "Hf 3.42 -3.02 -0.38", "O 6.85 3.67 0.62", "O 1.76 3.65 0.49", "Hf -1.95 -2.96 -0.44", "O 2.34 -1.96 -2.02", "Hf 2.92 2.30 -0.41", "O 6.42 1.09 -0.78", "Hf 7.91 2.39 -0.41", "O 1.39 1.05 -0.85", "Hf 0.36 -5.44 -0.22", "Hf 0.78 -3.15 -2.60", "Hf 5.52 4.83 -0.26", "O 4.47 3.41 -1.30", "O -0.71 -4.36 -1.87"]}}, "orbital_levels_from_the_vacuum_eV": {"about": "A thin slab's edges differ from a thick crystal's, and may be those of either face. An empty level within 1.2 eV of the vacuum is left out.", "r²SCAN+rVV10": {"clean_slab_over_the_whole_zone": {"highest_filled": -7.39, "lowest_empty": -3.16}, "free_adsorbate": {"highest_filled": -4.51}, "with_the_adsorbate_on_the_mesh": {"highest_filled": -5.02, "lowest_empty": -2.33, "shares_of_those_on_the_adsorbate": [0.98, 0.0]}}, "HSE06": {"clean_slab_over_the_whole_zone": {"highest_filled": -8.09, "lowest_empty": -2.76}, "free_adsorbate": {"highest_filled": -5.11}, "with_the_adsorbate_on_the_mesh": {"highest_filled": -5.54, "lowest_empty": -1.99, "shares_of_those_on_the_adsorbate": [0.98, 0.0]}}}, "notes_on_the_results": {"doubts": ["It counts as whole, but has 1 Zr–N bond stretched by over 18%, and so has gone part of the way to a reaction."]}, "runs_below": "They are those on the slab with its adsorbate, and any that ran out of memory. The references' had like inputs, and are left out with their warnings. The first steps were stopped after six on purpose, which the DFT code can call a failure.", "run_times": ["run in the DFT code that needed more memory, 2 runs: 65 to 1,568 s each on 8 vCPUs (AMD EPYC, Intel Xeon).", "relaxations with a learned potential, and not DFT (134 atoms): 45 s on one shared H100.", "search for poses with the learned potential PET-MAD-S 1.6.0 and D3, 2 runs (134 atoms): 1,345 to 1,389 s each on 16 vCPUs (Intel Xeon).", "r²SCAN+rVV10 first steps from several poses in the DFT code, 3 runs (134 atoms): 677 to 1,094 s each on 8 vCPUs (Intel Xeon).", "r²SCAN+rVV10 relaxation, 2 runs (134 atoms): 479 to 512 s each on 8 vCPUs (Intel Xeon).", "r²SCAN+rVV10 single point, 2 runs (134 atoms): 266 to 405 s each on 8 vCPUs (AMD EPYC).", "rev-vdW-DF2 and RPBE single points (134 atoms): 110 s on 8 vCPUs (Intel Xeon).", "HSE06 single point (134 atoms): 2,207 s on 8 vCPUs (Intel Xeon).", "ωB97M-V single point (134 atoms): 1,146 s on 16 vCPUs (AMD EPYC)."]}